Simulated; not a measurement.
{"formula": "Sr3H5Br", "space_group": "Cmcm", "property": "spin–orbit splittings at the band edges", "method": {"name": "r²SCAN with spin–orbit coupling", "program": "dft", "known_error": "In our tests on 11 semiconductors with no atom heavier than tellurium, r²SCAN's split-off energies were typically 5% under the measured ones (in Carrier and Wei, arXiv:cond-mat/0403409), while its gaps are usually too narrow, and its spin splittings have had only one test against measurement (Sakano et al., arXiv:1205.3005)."}, "notes": ["The bands, and so the gap, were made self-consistent with spin–orbit coupling, with no atom moved.", "The crystal has an inversion, which with time reversal keeps every level twofold, so no band's spins are split.", "Coordinates of k are in the reciprocal axes of the conventional cell.", "The remaining notes are on the crystal's structure and ground state.", "The gap in r²SCAN is typically 20 to 30% too narrow, by our tests."], "values": {"r²SCAN_gap_without_the_coupling_eV": 2.92, "r²SCAN_gap_with_the_coupling_eV": 2.92, "valence_top_at": "zone-boundary point k = (0, 1, 0)", "conduction_bottom_at": "near k = (0.54, 0.01, 0)", "valence_spin_splitting_meV": 0, "valence_spin_splitting_coefficient_α_eV_Å": 0, "conduction_spin_splitting_meV": 0, "conduction_spin_splitting_coefficient_α_eV_Å": 0}, "structure": {"cell": {"a": 4.023, "b": 13.23, "c": 11.702}, "sites": [["Sr", "4c", 0, 0.0885, 0.25], ["Sr", "8f", 0, 0.3761, 0.0405], ["H", "4a", 0, 0, 0], ["H", "8f", 0, 0.1926, 0.0661], ["H", "8f", 0, 0.4578, 0.6421], ["Br", "4c", 0, 0.8318, 0.25]], "relaxed_in": "r²SCAN", "starting_structure": "a calculated one from the Alexandria database"}, "ground_state": {"method": "r²SCAN", "program": "dft", "energy_above_hull_meV_per_atom": 22, "magnetic_order": "none"}, "notes_on_the_results": {"notes": ["Without the coupling, neither edge is a threefold level that lies clear of the other bands, so no split-off energy is given."]}, "run_times": {"this_property": ["r²SCAN+SOC single point with band energies (18 atoms, 40 k-points, with a search for the band edges over many further k-points): 11 s on 16 vCPUs (AMD EPYC)."]}}